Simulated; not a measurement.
{"formula": "C28H36N12", "space_group": "P-1", "property": "orbital make-up of the electronic states", "method": {"name": "r²SCAN+rVV10, with Löwdin's projections of the states", "program": "our DFT code", "known_error": "In our tests on 61 crystals, our DFT code and VASP agreed within 0.05 eV on a centre and 1 point on a share nine times in ten, but another choice of orbitals often changes a share by 10 to 60% of itself, and typically moves a centre by 0.1 eV, or by 0.3 for an early metal's d and 0.7 for a metal's p."}, "notes": ["Our DFT code projects the states on free atoms' orbitals, made orthogonal by Löwdin's method, and our own script averages over energy, so counts and shares are approximate.", "A shell's centre is the mean energy of the middle 80% of its filled states, over all its element's atoms, and its marks are the means around their 10% and 90% points. Its count includes its share of the bonds, so a formally empty shell has one too.", "What a shell has below the lowest energy that is counted, as in the 2s bands of N, O and F, is left out, so its count can be short.", "Energies are from the valence-band top, and states are counted down to −12 eV. A shell may have gaps between its marks, so its centre is a mean and needn't be a level. Weight in a distant band can pull a mark far out, and the centre too.", "The shares of the highest filled and the lowest empty state are means over any states that are degenerate with them. Those within 0.3 eV can differ, since a flatter band nearby can outweigh that state.", "The rest of the states lies in shells that aren't named, such as most elements' outer s, or in no orbital, as between the atoms.", "The remaining notes are on the crystal's structure and ground state.", "In a crystal of molecules, the gap in r²SCAN+rVV10 was typically 35 to 45% narrower than by G₀W₀ in our tests."], "values": {"filled_shells": {"C 2p": {"electrons_per_atom": 2.7, "centre_eV": -5.57, "lower_mark_eV": -8.9, "upper_mark_eV": -2.5}, "H 1s": {"electrons_per_atom": 0.7, "centre_eV": -5.84, "lower_mark_eV": -9.7, "upper_mark_eV": -2.4}, "N 2p": {"electrons_per_atom": 3.3, "centre_eV": -4.07, "lower_mark_eV": -9.2, "upper_mark_eV": -0.5}}, "shares_within_0.3_eV_of_the_valence_band_top_percent": {"N 2p": 64, "H 1s": 18, "C 2p": 10, "the rest": 8}, "shares_within_0.3_eV_of_the_conduction_band_bottom_percent": {"C 2p": 48, "N 2p": 47, "H 1s": 1, "the rest": 5}, "shares_of_the_highest_filled_state_percent": {"N 2p": 65, "H 1s": 17, "C 2p": 11, "the rest": 7}, "shares_of_the_lowest_empty_state_percent": {"C 2p": 48, "N 2p": 46, "H 1s": 1, "the rest": 5}}, "structure": {"cell": {"a": 8.75, "b": 9.46, "c": 9.603, "alpha": 107.44, "beta": 92.15, "gamma": 115.95}, "sites": [["C", "2i", 0.0041, 0.2277, 0.4042], ["C", "2i", 0.1524, 0.3283, 0.0124], ["C", "2i", 0.1665, 0.3636, 0.883], ["C", "2i", 0.171, 0.3936, 0.4601], ["C", "2i", 0.1995, 0.7151, 0.7114], ["C", "2i", 0.268, 0.2799, 0.06], ["C", "2i", 0.2734, 0.8931, 0.4088], ["C", "2i", 0.2733, 0.9395, 0.1491], ["C", "2i", 0.292, 0.8893, 0.5635], ["C", "2i", 0.2971, 0.3497, 0.8102], ["C", "2i", 0.2966, 0.7809, 0.2898], ["C", "2i", 0.2993, 0.8062, 0.1558], ["C", "2i", 0.3174, 0.6336, 0.6935], ["C", "2i", 0.3188, 0.3729, 0.6629], ["H", "2i", -0.0048, 0.1548, 0.2876], ["H", "2i", 0.0054, 0.1509, 0.469], ["H", "2i", 0.0539, 0.3354, 0.0751], ["H", "2i", 0.0803, 0.3984, 0.8348], ["H", "2i", 0.0815, 0.6306, 0.7386], ["H", "2i", 0.1496, 0.4888, 0.4335], ["H", "2i", 0.2622, 0.8348, 0.8075], ["H", "2i", 0.2744, 0.38, 0.4045], ["H", "2i", 0.2625, 0.2456, 0.1587], ["H", "2i", 0.2733, 0.2477, 0.5789], ["H", "2i", 0.3109, 1.0095, 0.6439], ["H", "2i", 0.2772, 0.9706, 0.0489], ["H", "2i", 0.3206, 0.6829, 0.3052], ["H", "2i", 0.3276, 0.7308, 0.0616], ["H", "2i", 0.383, 0.6618, 0.8052], ["H", "2i", 0.422, 0.6906, 0.6358], ["H", "2i", 0.4102, 0.8802, 0.5855], ["H", "2i", 0.4589, 0.4416, 0.6641], ["N", "2i", 0.1481, 0.7452, 0.5807], ["N", "2i", 0.2233, 0.4514, 0.6218], ["N", "2i", 0.2453, 0.016, 0.3936], ["N", "2i", 0.244, 0.0387, 0.2634], ["N", "2i", 0.3913, 0.2697, 0.9868], ["N", "2i", 0.4068, 0.3061, 0.8632]], "relaxed_in": "r²SCAN+rVV10", "starting_structure": "a measured one from the Crystallography Open Database"}, "ground_state": {"method": "r²SCAN+rVV10", "program": "our DFT code", "energy_above_hull_meV_per_atom": 267, "magnetic_order": "none"}, "run_times": {"this_property": ["Our DFT code, r²SCAN+rVV10 single point with density of states (76 atoms, 48 k-points, 392-point k-mesh for the density of states): 6.0 min on 16 vCPUs (Intel Xeon)."]}}